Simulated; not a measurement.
{"formula": "BaRuO3", "space_group": "P6_3/mmc", "property": "magnetic moments under pressure", "method": {"name": "r²SCAN, from cells of slightly less and more volume with the shape and atoms relaxed, at 0 K", "program": "dft", "known_error": "In our tests of r²SCAN on three strongly magnetic metals, the net moment's fall with pressure was within 12% of the measured one in two of them, but three times too small in YFe₂, and in 29 crystals whose d ln m/d ln V was 1 or more, another meta-GGA found no magnetic order in half, and typically differed by a factor of two in the rest."}, "notes": ["The remaining notes are on the crystal's structure and ground state.", "Without a U, r²SCAN can turn an insulating oxide or halide with moments into a metal.", "r²SCAN can give a metal moments that are too large, or that the real one lacks, and can choose the wrong order."], "caution": "The crystal's structure or ground state is in some doubt; see the notes after the results.", "values": {"log_moment_slope_with_log_volume": 3.24, "hydrostatic_bulk_modulus_GPa": 107}, "structure": {"cell": {"a": 5.748, "c": 9.54}, "sites": [["Ba", "2a", 0, 0, 0], ["Ba", "2c", "1/3", "2/3", 0.25], ["Ru", "4f", "1/3", "2/3", 0.6152], ["O", "6g", 0.5, 0, 0], ["O", "6h", 0.821, 0.642, 0.25]], "relaxed_in": "r²SCAN", "starting_structure": "a calculated one from the Materials Project"}, "ground_state": {"method": "r²SCAN", "program": "dft", "energy_above_hull_meV_per_atom": 0, "magnetic_order": "antiferromagnetic"}, "notes_on_the_results": {"notes": ["With 2% less and more volume (steps of 0.02 in ln V), and the shape and atoms relaxed, in the same magnetic order, the pressure changes by +2.24 and −2.04 GPa, which is a bulk modulus of 107 GPa. Each 1% of volume changes a by 0.30% and c by 0.40%.", "The integral of the spin density's size, which is 0.34 μB per atom, changes by −7.16% when squeezed and by +5.81% when stretched, so d ln m/d ln V is 3.24.", "The remaining notes are on the crystal's structure and ground state.", "The Ru ions lie on a symmetry axis and, by a rough count from the net moment, may have their d level partly filled, and no run started from a Jahn–Teller distortion that alternates from ion to ion. So r²SCAN could have missed a gap that needs such a distortion, or an order of the orbitals or charges.", "The ground state leaves out spin–orbit coupling, which is strong on Ru, and can change or remove the moments, and with them the order and any gap."]}, "run_times": {"this_property": ["r²SCAN relaxation in a fixed cell, 7 runs (20 atoms, 486 k-points, spin-polarised): from 98 s (5 steps) to 9.0 min (10 steps) on 16 vCPUs, summing to 36 min."]}}